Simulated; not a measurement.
{"formula": "BaSeS2", "space_group": "P-42_1m", "property": "core-level shift in X-ray photoemission", "of": {"line": "Ba 3d", "reference": "barium, in space group 229"}, "method": {"name": "r²SCAN without spin–orbit coupling, with a core electron taken out of one atom in a supercell of 32 atoms, and the valence electrons relaxed (ΔSCF). Our own script subtracts the reference crystal's result", "program": "VASP 6.6.1, with our DFT code and pydefect 0.10.1 for a charged supercell's images", "known_error": "In our tests on 31 lines of mostly covalent crystals with a gap and no oxygen or halogen, it missed the measured shifts by 0.3 eV on average, usually too high, and by about 0.9 in diamond, AlN and ZnS, while in ionic oxides most shifts were about 1 eV too high."}, "notes": ["The hole leaves the supercell charged. The screening part includes a correction of +0.35 eV for its periodic images, with the electrons' permittivity of 6.1 to 6.4 that our DFT code gives in r²SCAN.", "Counted from the valence band's top, as the known error's measurements of such crystals are too, a shift tells as much of that top as of the atom's charge. Counted from the Fermi level, as most spectra are, the line would lie higher by up to that top's real distance from the conduction band. The top is r²SCAN's, whose error differs between kinds of state, so a small shift between two crystals with unlike tops may be the functional's.", "A positive shift is a higher binding energy than the reference's. The initial-state part is from the level's depth in the ground state, and the screening part is positive where the hole is screened less well than in the reference. Satellites, vibrations and surfaces are left out.", "The level's depth is from the crystal's own cell, and the screening part from two runs of the supercell with the same settings, with the hole and without. There the hole's atom is a species of its own, and the others may have softer PAW files.", "The reference was calculated at its measured structure.", "The remaining notes are on the crystal's structure and ground state.", "The gap in r²SCAN+rVV10 is typically 20 to 30% too narrow, by our tests."], "values": {"binding_energy_from_the_valence_band_top_eV": 779.47, "binding_energy_shift_eV": -1.03, "initial_state_part_eV": -2.35, "screening_part_eV": 1.32, "counted_from": "the valence band's top", "reference_counted_from": "the Fermi level"}, "structure": {"cell": {"a": 7.051, "c": 4.088}, "sites": [["Ba", "2a", 0, 0, 0], ["Se", "2c", 0, 0.5, 0.1783], ["S", "4e", 0.1855, 0.6855, 0.4838]], "relaxed_in": "r²SCAN+rVV10", "starting_structure": "a calculated one from the Open Quantum Materials Database"}, "ground_state": {"method": "r²SCAN+rVV10", "program": "our DFT code", "energy_above_hull_meV_per_atom": 0, "magnetic_order": "none"}, "run_times": {"this_property": ["Our DFT code, r²SCAN DFPT permittivity and Born charges with their ground state (8 atoms, 80 k-points, further k-points of its own for the field's response): 43 s on 4 vCPUs (AMD EPYC).", "pydefect, image-charge correction: 2 s on 4 vCPUs (AMD EPYC).", "Its runs, timed or not, include those on its reference."]}}